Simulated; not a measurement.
{"title": "HF splitting its H–F bond over Al and NH, with a second HF as the proton's relay, on AlN(10-10), with one OH on each top Al and one H on each top N", "sort": "an etchant's dissociation", "process": "chemical etching, by neutral molecules or atoms in a vacuum, with no ions, light or solvent", "equation": "*Al + *NH + HF(g) + HF(g) → *Al–F + *NH–H + HF(g)", "notation": "A star marks an atom that is bound to the rest of the solid, a dot a dangling bond, and (g) one molecule or atom in the gas.", "surface": "AlN(10-10), with one OH on each top Al and one H on each top N.", "molecules": ["HF, hydrogen fluoride"], "series": [{"series": "A molecule parts over two of the surface's atoms (the etchant: HF; the surface: AlN(10-10), with one OH on each top Al and one H on each top N; the atoms to which its halves are drawn: Al and NH)", "what_changes": "the proton's relay", "here": "HF"}, {"series": "A molecule parts over two of the surface's atoms (the etchant: HF; the proton's relay: HF; the atoms to which its halves are drawn: a cation and NH)", "what_changes": "the surface and its site", "here": "AlN(10-10), with one OH on each top Al and one H on each top N; Al and NH"}], "method": {"slab": "The slab was cut from the bulk crystal, with 4 bilayers and the same ending on its back. That and the lowest 2 bilayers are held. The best arrangements from annealing with the learned potential PET-MAD-S were at most 0.01 eV lower in DFT. For this record DFT relaxed all but the 66 held atoms of the slab's 132 (Al₄₈N₄₈H₂₄O₁₂), in a periodic cell of 10.56 by 9.95 Å at 118° (0.93 nm²) that is 27.5 Å high. The cell's sides and the held atoms' places were set beforehand, with our DFT code, another plane-wave PAW code.", "dft": "Plane-wave PAW DFT in VASP 6.6.1, with a cutoff of 500 eV, the Γ point alone, Gaussian smearing of 0.01 eV and a dipole correction. Each gas is one molecule in a box, at the same cutoff. The PAW datasets are VASP's Al, F_GW_new, H_GW, N_GW_new and O_GW_new, whose projectors are applied in real space on slabs. Structures were converged on r²SCAN+rVV10's own forces, to 0.03 eV/Å unless a doubt says otherwise, by our optimiser, in which a learned potential only chooses the next point. Each energy is then a single point from a fresh start, with its total moment held at a whole number. Where a closed shell on a slab had orbitals that polarise easily, or a narrow gap, a start with opposed moments was tried too, and a triplet if that won, if the gap was narrow or, in r²SCAN+rVV10, if one atom had filled and empty levels close together. A molecule with a small gap was tried at other total moments. Other methods began from r²SCAN+rVV10's moments, and on a slab kept an open shell's total. The lowest state is given, and that search can miss a lower one. The values in HSE06-D3(BJ), rev-vdW-DF2 and RPBE are such single points on r²SCAN+rVV10's structures, and not those methods' own minima or saddles. RPBE has no dispersion term, so can put a state that dispersion binds, as it does a large adsorbed molecule, far too high. Short launches in RPBE start each run, seed its spins, and print the charges of r²SCAN+rVV10's orbitals, which they then hold still. Their energies and forces, of which VASP can warn, aren't used. HSE06's exact exchange is on VASP's coarser grid (PRECFOCK = Fast), which by an estimate puts about 1% of such cases off by 0.02 to 0.05 eV, or over 10% of a small value.", "search": "Paths were searched with the potential PET-MAD (PET-MAD-S 1.6, learned from r²SCAN without spin), with D3(BJ) added. From 6 choices of reacting atoms it relaxed 213 poses with the bonds half made, tried to climb from 33 of them to saddles, and drove the bonds from 16 other starts, and found 9 paths, repeats included. The choices were of these sorts: over two bonded atoms; over two atoms that aren't bonded. 4 of the lowest paths were then tried in DFT. The record gives one that runs downhill from the gas if there is one, and otherwise the lowest, preferring those without side reactions. Each saddle has a negative curvature in DFT, and was followed down on both sides. A lower path, or another reaction altogether, may exist. Any barrier between the gas and the path's start wasn't searched for in DFT. Beside those counts, a second search from 32 new starts, with another learned potential, offered DFT one further path. The lowest product was also sought by a second search, from new starts.", "zero_point_terms": "They are harmonic, from the vibrations of 16 atoms at and around the reacting bonds, with all the others held. DFT's are from central differences of 0.03 Å, which soften the turning of an X–H, so that a free H₂'s or HF's reads up to about 200i cm⁻¹. "}, "known_errors": ["This sort of step hasn't been checked against measurements. Where 17 saddles from the same search were set against experiments, mostly for small molecules on silicon and metals, r²SCAN+rVV10's energy from the gas was off by 0.38 eV on average (70% of their mean size), and too low in 16. These checks, and any counts of repeated searches, are from calculations in our DFT code, another code. The quickest 26 of 28 steps that were searched afresh in both codes had the same sort of outcome, though in one a search found only a part of the path. Their r²SCAN+rVV10 barriers and other energies differed by a mean 0.018 eV (under 2%), and by at most 0.05 eV but for two reaction energies (0.13 and 0.28 eV), whose searches probably found different products. The other 2 weren't compared.", "In a random 44 steps with a whole barrier, a harder search from another seed moved that by a mean 0.04 eV (3%), and lowered no highest saddle by over 0.05 eV, but in two it found only a barrier 0.3 or 0.5 eV (5 or 48%) higher. Of eight with a partial or stray path, it lowered one by 1.05 eV (75% of those barriers' mean). Of 11 with no barrier, it gave a saddle in one. ", "Energies are electronic ones, extrapolated to no smearing, with no zero-point, thermal or entropy terms and no spin–orbit coupling. They hold for this slab and coverage, and the slab's size wasn't varied for this case."], "doubts": ["Some of these results are doubtful; see the notes after them."], "reacting_bonds": {"mechanism_searched": "The molecule's F goes to Al. Its H goes to NH. The proton goes by way of a second HF, which takes it and gives up one of its own.", "site_and_mechanism": "over two atoms that aren't bonded", "bonds_to_form": ["Al85–F133", "F135–H134", "N96–H136"], "bonds_to_break": ["F133–H134", "F135–H136"]}, "outcome": "One saddle was found on the path. The step's largest rise is from the adsorbed complex to the products apart.", "values": [{"quantity": "barrier, for a later part of the step, with further reactions", "definition": "The energy of the saddle less that of the adsorbed complex. The path itself starts 0.24 eV above the latter, and no barrier between those two was calculated. It isn't that of the equation as written, since other bonds have changed too (in the saddle, N96–H114 parted or parting).", "eV": {"r²SCAN+rVV10": 0.77, "HSE06-D3(BJ)": 0.85, "rev-vdW-DF2": 0.74, "RPBE": 0.92}, "agreement": "The slab's 3 methods with dispersion span 0.11 eV, or 14% of r²SCAN+rVV10's value.", "zero_point_term_to_add_eV": {"r²SCAN+rVV10": 0.01}}, {"quantity": "saddle's energy from the gas, for a later part of the step, with further reactions", "definition": "The energy of the saddle less that of the reactants apart. It's negative where the saddle lies below the gas's level. It isn't that of the equation as written, since other bonds have changed too (in the saddle, N96–H114 parted or parting).", "eV": {"r²SCAN+rVV10": -0.85, "HSE06-D3(BJ)": -0.61, "rev-vdW-DF2": -0.72, "RPBE": 0.19}, "agreement": "The slab's 3 methods with dispersion agree on the sign, and span 0.24 eV, or 28% of r²SCAN+rVV10's value. RPBE, without dispersion, has the opposite sign to r²SCAN+rVV10.", "zero_point_term_to_add_eV": {"r²SCAN+rVV10": 0.14}}, {"quantity": "reverse barrier, for a part of the step, with further reactions", "definition": "The energy of the saddle less that of the path's end. It isn't that of the equation as written, since other bonds have changed too (in the saddle, N96–H114 parted or parting; in the path's end, N96–H114 parted).", "eV": {"r²SCAN+rVV10": 0.07, "HSE06-D3(BJ)": 0.02, "rev-vdW-DF2": 0.02, "RPBE": 0.02}, "agreement": "The slab's 3 methods with dispersion span 0.05 eV.", "zero_point_term_to_add_eV": {"r²SCAN+rVV10": -0.06}}, {"quantity": "largest rise, with further reactions", "definition": "Each method's own largest rise from one state to a later one, between the reactants and the products, among the states that it calculated. In r²SCAN+rVV10 it's from the adsorbed complex to the products apart. It isn't that of the equation as written, since other bonds have changed too (in the surface after the step, N96–H114 parted).", "eV": {"r²SCAN+rVV10": 1.44, "HSE06-D3(BJ)": 1.5, "rev-vdW-DF2": 1.4, "RPBE": 1.26}, "agreement": "The slab's 3 methods with dispersion span 0.10 eV, or 7% of r²SCAN+rVV10's value.", "zero_point_term_to_add_eV": {"r²SCAN+rVV10": -0.02}}, {"quantity": "adsorption energy", "definition": "The energy of the adsorbed complex less that of the reactants apart. It's negative where the gas binds, before it reacts. Only places near the reacting sites were searched.", "eV": {"r²SCAN+rVV10": -1.62, "HSE06-D3(BJ)": -1.46, "rev-vdW-DF2": -1.47, "RPBE": -0.73}, "agreement": "The slab's 3 methods with dispersion agree on the sign, and span 0.16 eV, or 10% of r²SCAN+rVV10's value. RPBE, without dispersion, has the same sign as r²SCAN+rVV10.", "zero_point_term_to_add_eV": {"r²SCAN+rVV10": 0.14}}, {"quantity": "reaction energy, with further reactions", "definition": "The energy of the products apart less that of the reactants apart. It's negative where the step releases energy. The surface after was relaxed from this path's end, and may not be in its lowest form. It isn't that of the equation as written, since other bonds have changed too (in the surface after the step, N96–H114 parted).", "eV": {"r²SCAN+rVV10": -0.18, "HSE06-D3(BJ)": 0.05, "rev-vdW-DF2": -0.07, "RPBE": 0.53}, "agreement": "The slab's 3 methods with dispersion disagree on the sign, and span 0.23 eV, or 128% of r²SCAN+rVV10's value. RPBE, without dispersion, has the opposite sign to r²SCAN+rVV10.", "zero_point_term_to_add_eV": {"r²SCAN+rVV10": 0.12}}, {"quantity": "reaction energy before anything leaves, with further reactions", "definition": "The energy of the path's end less that of the reactants apart. It isn't that of the equation as written, since other bonds have changed too (in the path's end, N96–H114 parted).", "eV": {"r²SCAN+rVV10": -0.92, "HSE06-D3(BJ)": -0.63, "rev-vdW-DF2": -0.74, "RPBE": 0.17}, "agreement": "The slab's 3 methods with dispersion agree on the sign, and span 0.29 eV, or 32% of r²SCAN+rVV10's value. RPBE, without dispersion, has the opposite sign to r²SCAN+rVV10.", "zero_point_term_to_add_eV": {"r²SCAN+rVV10": 0.2}}, {"quantity": "desorption energy of what leaves, with further reactions", "definition": "The energy of the products apart less that of the path's end. It includes the surface's relaxation afterwards, and no barrier to it was searched for. It isn't that of the equation as written, since other bonds have changed too (in the surface after the step, N96–H114 parted; in the path's end, N96–H114 parted).", "eV": {"r²SCAN+rVV10": 0.74, "HSE06-D3(BJ)": 0.68, "rev-vdW-DF2": 0.67, "RPBE": 0.36}, "agreement": "The slab's 3 methods with dispersion agree on the sign, and span 0.07 eV, or 9% of r²SCAN+rVV10's value. RPBE, without dispersion, has the same sign as r²SCAN+rVV10.", "zero_point_term_to_add_eV": {"r²SCAN+rVV10": -0.08}}], "notes": ["A separate search over sites and conformers found no product of this equation alone that lies more than 0.05 eV below this path's.", "No rate is given, since the barrier or the vibrations that were calculated don't support one."], "states": {"about": "All of these are r²SCAN+rVV10's, unless a key names another method. An atom's number is its place in the cell, and a bonded neighbour is any atom within about 1.3 times the sum of the covalent radii, which at a saddle can be a mere contact. Energies count from the surface before the step, with any arriving gas far away. An imaginary wavenumber is from DFT's curvature along a direction that the optimiser's model gave, so its size is roughly a lower limit. Stiff vibrations are the harmonic ones above 1300 cm⁻¹, of the atoms around the reacting bonds alone. A slab's gap and edges are those of the whole thin slab at its k-points, surface states and underside included, so they aren't the material's own. Where a molecule has no bound empty level, its LUMO is a state of its box. The dipole is the whole cell's, and is positive where its positive end is on top. Bader's charges are from VASP's smooth valence density, in basins that critic2 found, and in tests lay up to 0.23 e from those of our DFT code (about 6% of Si's, and 10% of H's). ", "in_order": [{"state": "the surface before the step", "is": "a minimum", "stiff_vibrations_per_cm": [3337, 3340, 3754], "bonded_neighbours_Å": {"Al85": "O97 1.74, N79 1.89, N81 1.89, N91 1.90", "N96": "H114 1.03, Al74 1.88, Al77 1.88, Al90 1.90"}, "bader_charges_e": {"Al85": 2.43, "N96": -2.08}, "gap_eV": {"r²SCAN+rVV10": 5.09, "HSE06-D3(BJ)": 5.85}, "band_edges_from_the_vacuum_eV": {"r²SCAN+rVV10": {"highest_filled": -6.95, "lowest_empty": -1.85}, "HSE06-D3(BJ)": {"highest_filled": -7.55, "lowest_empty": -1.69}}, "dipole_e_Å": -0.01}, {"state": "the first arriving gas", "is": "a molecule of HF", "lengths_Å": {"F133–H134": 0.92}, "stiff_vibrations_per_cm": [4055], "bonded_neighbours_Å": {"F133": "H134 0.92", "H134": "F133 0.92"}, "bader_charges_e": {"F133": -0.77, "H134": 0.77}, "homo_lumo_gap_eV": {"r²SCAN+rVV10": 9.72, "HSE06-D3(BJ)": 10.73}}, {"state": "the second arriving gas", "is": "a molecule of HF", "lengths_Å": {"F135–H136": 0.92}, "stiff_vibrations_per_cm": [4055], "bonded_neighbours_Å": {"F135": "H136 0.92", "H136": "F135 0.92"}, "bader_charges_e": {"F135": -0.77, "H136": 0.77}, "homo_lumo_gap_eV": {"r²SCAN+rVV10": 9.72, "HSE06-D3(BJ)": 10.73}}, {"state": "the adsorbed complex", "is": "a minimum off the path, the lowest that was found with the gas whole, which may lie at another site", "energy_eV": -1.62, "lengths_Å": {"F135–H134": 3.48, "F133–H134": 1.0, "F135–H136": 1.03, "H136–O101": 1.36, "H134–O99": 1.44}, "stiff_vibrations_per_cm": [2156, 2559, 3347, 3372, 3724], "bonded_neighbours_Å": {"O99": "H100 0.98, Al86 1.76", "O101": "H102 0.99, Al87 1.76", "F133": "H134 1.00", "H134": "F133 1.00", "F135": "H136 1.03", "H136": "F135 1.03"}, "bader_charges_e": {"O99": -1.47, "O101": -1.47, "F133": -0.81, "H134": 0.74, "F135": -0.81, "H136": 0.73, "sum over the atoms from the gas": -0.15}, "gap_eV": {"r²SCAN+rVV10": 5.14, "HSE06-D3(BJ)": 5.9}, "dipole_e_Å": -0.36}, {"state": "the path's start", "is": "a minimum", "energy_eV": -1.38, "lengths_Å": {"Al85–F133": 4.05, "F135–H134": 1.5, "N96–H136": 1.02, "F133–H134": 0.97, "F135–H136": 2.26}, "other_bonds_since_the_reactants": "O105–H114 and H114–F135 formed, and N96–H114 parted"}, {"state": "the saddle", "is": "a saddle", "energy_eV": -0.85, "lengths_Å": {"Al85–F133": 2.61, "F135–H134": 1.12, "N96–H136": 1.02, "F133–H134": 1.17, "F135–H136": 1.97}, "angles_deg": {"H134–F133–Al85": 157, "F133–H134–F135": 171, "H136–F135–H134": 67, "F135–H136–N96": 162}, "stiff_vibrations_per_cm": [1327, 1508, 2784, 3388, 3438, 3674], "bonded_neighbours_Å": {"Al85": "O97 1.74, N79 1.90, N91 1.91, N81 1.93", "N96": "H136 1.02, Al77 1.85, Al74 1.88, Al90 1.92", "F133": "H134 1.17, Al90 2.19", "H134": "F135 1.12, F133 1.17", "F135": "H134 1.12", "H136": "N96 1.02"}, "bader_charges_e": {"Al85": 2.44, "N96": -2.06, "F133": -0.84, "H134": 0.74, "F135": -0.79, "H136": 0.45}, "gap_eV": {"r²SCAN+rVV10": 5.04, "HSE06-D3(BJ)": 5.83}, "dipole_e_Å": 0.02, "other_bonds_since_the_reactants": "Al90–F133 and O105–H114 formed, and N96–H114 parted"}, {"state": "the path's end", "is": "a minimum", "energy_eV": -0.92, "lengths_Å": {"Al85–F133": 2.06, "F135–H134": 0.98, "N96–H136": 1.02, "F133–H134": 1.45, "F135–H136": 2.14}, "stiff_vibrations_per_cm": [2947, 3381, 3436, 3565, 3733], "bonded_neighbours_Å": {"Al85": "O97 1.76, N91 1.92, N79 1.93, N81 2.02, F133 2.06", "N96": "H136 1.02, Al77 1.86, Al74 1.89, Al90 1.93", "F133": "Al90 1.99, Al85 2.06", "H134": "F135 0.98", "F135": "H134 0.98", "H136": "N96 1.02"}, "bader_charges_e": {"Al85": 2.46, "N96": -2.03, "F133": -0.88, "H134": 0.77, "F135": -0.81, "H136": 0.42}, "gap_eV": {"r²SCAN+rVV10": 4.98, "HSE06-D3(BJ)": 5.72}, "dipole_e_Å": 0.18, "other_bonds_since_the_reactants": "Al90–F133 and O105–H114 formed, and N96–H114 parted"}, {"state": "the surface after the step", "is": "a minimum", "lengths_Å": {"Al85–F133": 1.91, "N96–H136": 1.02}, "stiff_vibrations_per_cm": [3394, 3433, 3638, 3809], "bonded_neighbours_Å": {"Al85": "O97 1.78, F133 1.91, N91 1.93, N79 1.94, N81 2.07", "N96": "H136 1.02, Al77 1.86, Al74 1.89, Al90 1.93", "F133": "Al85 1.91, Al90 1.92", "H136": "N96 1.02"}, "bader_charges_e": {"Al85": 2.46, "N96": -2.03, "F133": -0.9, "H136": 0.43}, "gap_eV": {"r²SCAN+rVV10": 4.78, "HSE06-D3(BJ)": 5.43}, "band_edges_from_the_vacuum_eV": {"r²SCAN+rVV10": {"highest_filled": -6.03, "lowest_empty": -1.25}, "HSE06-D3(BJ)": {"highest_filled": -6.61, "lowest_empty": -1.18}}, "dipole_e_Å": 0.46, "other_bonds_since_the_reactants": "Al90–F133 and O105–H114 formed, and N96–H114 parted"}, {"state": "the leaving gas", "is": "a molecule of HF", "lengths_Å": {"F135–H134": 0.92}, "stiff_vibrations_per_cm": [4052], "bonded_neighbours_Å": {"H134": "F135 0.92", "F135": "H134 0.92"}, "bader_charges_e": {"H134": 0.77, "F135": -0.77}, "homo_lumo_gap_eV": {"r²SCAN+rVV10": 9.72, "HSE06-D3(BJ)": 10.73}}]}, "structures": {"about": "Positions in Å of the reacting groups and the atoms that hold them, with the vacuum along +z. The minima and saddles are r²SCAN+rVV10's. The slab is periodic in its plane, so two bonded atoms may be printed a cell apart.", "the path's start": "Al74 -4.69 8.79 16.23; Al77 -7.43 7.32 16.24; N79 -3.24 6.06 16.24; N81 -0.50 7.53 16.23; Al85 -2.13 7.28 17.17; Al90 -4.88 5.81 17.16; N91 -3.02 8.96 17.08; N96 -5.75 7.49 17.07; O97 -1.87 6.69 18.77; H114 -7.06 9.00 19.38; F133 -4.88 7.68 20.12; H134 -5.84 7.68 20.16; F135 -7.28 7.91 19.83; H136 -5.89 7.74 18.06", "the saddle": "Al74 -4.68 8.76 16.23; Al77 -7.45 7.31 16.20; N79 -3.24 6.06 16.32; N81 -0.49 7.54 16.23; Al85 -2.11 7.28 17.24; Al90 -4.86 5.86 17.32; N91 -3.01 8.96 17.08; N96 -5.81 7.50 17.03; O97 -1.52 6.68 18.76; H114 -6.57 9.12 19.35; F133 -4.11 7.16 18.92; H134 -5.04 7.54 19.53; F135 -6.01 7.89 19.96; H136 -6.01 7.79 17.99", "the path's end": "Al74 -4.68 8.77 16.22; Al77 -7.45 7.31 16.21; N79 -3.23 6.04 16.29; N81 -0.52 7.55 16.26; Al85 -2.19 7.27 17.36; Al90 -4.83 5.86 17.33; N91 -3.01 8.99 17.08; N96 -5.81 7.51 17.06; O97 -1.35 6.79 18.83; H114 -6.75 9.24 19.39; F133 -3.80 6.98 18.61; H134 -4.67 7.62 19.58; F135 -5.40 8.02 20.08; H136 -5.96 7.82 18.02"}, "notes_on_the_results": {"doubts": ["At the path's start F135–H136 parted already. No saddle was located for that, and one may lie higher.", "By the path's start, N96–H114 parted too. The equation doesn't show that, and the energies include it."]}, "run_times": ["search for the step's paths with the learned potential PET-MAD and D3(BJ) (136 atoms): 10,309 s on 16 vCPUs (AMD EPYC).", "starts for a second search with the learned potential PET-MAD and D3(BJ) (136 atoms): 362 s on 8 vCPUs (AMD EPYC).", "searches for saddles and their ends with a learned potential, and not DFT (136 atoms): 273 s on one shared H100.", "single points on a second search's paths with the learned potential PET-MAD and D3(BJ) (136 atoms): 168 s on 4 vCPUs (AMD EPYC).", "r²SCAN+rVV10 relaxation in VASP, with the learned potential PET-MAD choosing the steps, 12 runs (132 to 136 atoms): 250 to 570 s each on 32 vCPUs (AMD EPYC, Intel Xeon).", "r²SCAN+rVV10 single point in VASP, after a rough start in RPBE, 15 runs (132 to 136 atoms): 201 to 388 s each on 32 vCPUs (AMD EPYC, Intel Xeon).", "r²SCAN+rVV10 relaxation of a molecule in VASP, with the learned potential PET-MAD choosing the steps, 2 runs (2 atoms): 112 to 219 s each on 8 vCPUs (AMD EPYC, Intel Xeon).", "r²SCAN+rVV10 single point of a molecule in VASP, after a rough start in RPBE, 2 runs (2 atoms): 87 to 94 s each on 8 vCPUs (AMD EPYC, Intel Xeon).", "r²SCAN+rVV10 search for saddles and their ends in VASP, with the learned potential PET-MAD choosing the steps (136 atoms): 2,708 s on 32 vCPUs (AMD EPYC).", "search for the lowest product with the learned potential PET-MAD and D3(BJ), 2 runs (134 to 136 atoms): 334 to 434 s each on 16 vCPUs (Intel Xeon).", "first guesses at the step's saddles with the learned potential PET-MAD and D3(BJ) (134 atoms): 199 s on 16 vCPUs (Intel Xeon).", "relaxations with a learned potential, and not DFT (134 atoms): 61 s on one shared H100.", "checks of the proposed structures with the learned potential PET-MAD and D3(BJ) (134 atoms): 25 s on 8 vCPUs (Intel Xeon).", "rev-vdW-DF2 single point of a molecule in VASP, after a rough start in RPBE, 2 runs (2 atoms): 26 to 34 s each on 8 vCPUs (AMD EPYC).", "RPBE single point of a molecule in VASP, after a rough start in RPBE, 2 runs (2 atoms): 16 to 20 s each on 8 vCPUs (AMD EPYC).", "HSE06-D3(BJ) single point of a molecule in VASP, after a rough start in RPBE, 2 runs (2 atoms): 23 to 30 s each on 8 vCPUs (AMD EPYC).", "rev-vdW-DF2 single point in VASP, after a rough start in RPBE, 5 runs (132 to 136 atoms): 132 to 414 s each on 16 vCPUs (AMD EPYC, Intel Xeon).", "RPBE single point in VASP, after a rough start in RPBE, 5 runs (132 to 136 atoms): 120 to 168 s each on 16 vCPUs (AMD EPYC, Intel Xeon).", "HSE06-D3(BJ) single point in VASP, after a rough start in RPBE, 5 runs (132 to 136 atoms): 320 to 474 s each on 32 vCPUs (AMD EPYC, Intel Xeon).", "r²SCAN+rVV10 force constants by finite differences in VASP, 5 runs (132 to 136 atoms): 3,456 to 5,395 s each on 32 vCPUs (AMD EPYC, Intel Xeon).", "r²SCAN+rVV10 force constants by finite differences in VASP, 2 runs (2 atoms): 200 to 263 s each on 8 vCPUs (AMD EPYC)."]}